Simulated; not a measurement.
{"formula": "Mg6Ni16Si7", "space_group": "Fm-3m", "property": "plasma frequency and Fermi velocity", "method": {"name": "r²SCAN", "program": "The DFT code and BoltzTraP2 26.3.1", "known_error": "In our tests on 28 metals, its plasma frequencies missed the measured ones by 13% in the median and were mostly too high, most of all in the magnets Fe and FeSn, at 1.7 and 2.6 times the measured."}, "notes": ["BoltzTraP2 interpolated the bands from 364 irreducible k-points. The sums over the Fermi surface are at 300 K, without spin–orbit coupling. The plasma frequency is Drude's, unscreened. All electrons are taken to have one mean free path λ, which isn't calculated. Correlations that make electrons heavier are left out."], "structure": {"cell": {"a": 11.206}, "sites": [["Mg", "24e", 0.2951, 0, 0], ["Ni", "32f", 0.118, 0.118, 0.118], ["Ni", "32f", 0.3314, 0.3314, 0.3314], ["Si", "4a", 0, 0, 0], ["Si", "24d", 0, 0.25, 0.25]], "relaxed_in": "r²SCAN", "starting_structure": "a calculated one from the Materials Project"}, "values": {"plasma_frequency_eV": 2.37, "rms_fermi_velocity_1e5_m_per_s": 2.06, "resistivity_times_mean_free_path_1e-16_ohm_m2": 20.9}, "ground_state": {"method": "r²SCAN", "program": "dft", "energy_above_hull_meV_per_atom": 0, "magnetic_order": "none"}, "notes_on_the_results": {"notes": ["On their own k-mesh, these sums have 0.62 states per eV and atom at the Fermi level."]}, "run_times": {"this_property": ["r²SCAN single point with band energies, 9 runs (29 atoms, 5×5×5 k-mesh): from 14 s (bands at 16 k-points) to 67 s (bands at 320 k-points) on 16 vCPUs (AMD EPYC), summing to 6.4 min.", "BoltzTraP2, band interpolation and Boltzmann transport, 5 runs (29 atoms): from 4 s (10 bands, 35 irreducible k-points) to 9 s (10 bands, 364 irreducible k-points) on 4 vCPUs, summing to 33 s.", "Together these used 1.7 vCPU-hours."]}}